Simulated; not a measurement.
{"formula": "HgCd2", "space_group": "I4/mmm", "property": "Seebeck coefficient against doping and temperature", "of": {"carriers": "electrons"}, "method": {"name": "Boltzmann equation at a constant relaxation time, on HSE06's bands with spin–orbit coupling, as our own script fitted them to its levels and r²SCAN's", "program": "The DFT code and BoltzTraP2 26.3.1", "known_error": "In our tests on five undoped semimetals at 300 K, it had the wrong sign in two, and missed the measured coefficients by 8 to 79 μV/K, while it gave another, Fe₂VAl, a false gap of about 1 eV. In later tests with the DFT code on ScAs and WSi₂, whose bands overlap by over 1 eV, it had the right signs, and missed their small coefficients by up to 7 μV/K. Our only test on a doped crystal whose bands overlap by over 0.1 eV in r²SCAN was Cu₃SbSe₄, which is really a semiconductor, and there it missed measured coefficients by up to 370 μV/K."}, "notes": ["Each mass is that of one parabolic band with as many electrons and the same conductivity or Seebeck coefficient. Those are of the electrons alone, and count the undoped crystal's own among them.", "The values without an axis are for grains of all orientations side by side.", "While one sign of carrier conducts, the coefficient depends on how the relaxation time changes with energy, and not on its length. The second set of values has scattering in proportion to the density of states, which in doped crystals missed measurements by more, nearly always falling short, and sometimes had the wrong sign. Among undoped semimetals it had the measured sign in CoSi, NbP, NbAs, TaAs and ScAs, but on r²SCAN's bands not in Fe₂VAl.", "Doping only moves the Fermi level in the static crystal's bands, which is crude at 10²¹ per cm³. Phonon drag and polarons are left out, and whether the crystal can be so doped or so heated isn't calculated."], "caution": "Some of these results are doubtful; see the notes after them.", "values": {"seebeck_coefficient_microvolt_per_K": null}, "structure": {"cell": {"a": 3.984, "c": 8.624}, "sites": [["Hg", "2a", 0, 0, 0], ["Cd", "4e", 0, 0, 0.3338]], "relaxed_in": "r²SCAN", "starting_structure": "a calculated one from the Materials Project"}, "ground_state": {"method": "r²SCAN", "program": "dft", "energy_above_hull_meV_per_atom": 0, "magnetic_order": "none"}, "notes_on_the_results": {"notes": ["The fit to HSE06's levels misses by more than our check allows. The interpolation misses further points by about 41 meV and puts a band edge 97 meV beyond every calculated level, which is more than our check allows. So the figures are only a guide, and aren't counted as this crystal's values.", "The bands are r²SCAN's, corrected by a fit to HSE06's own levels at 85 k-points. Near the edges the fit misses a point that is left out of it by about 91 meV, on average.", "The bands have an overlap of 5.26 eV, against an overlap of 4.63 eV in r²SCAN with spin–orbit coupling. A narrow gap or an overlap can change much with the method, and these results with it.", "Within 0.3 eV of their bottom, the conduction bands have minima at a point near k = (0.38, 0.38, 1) (4 valleys). Here k is in the reciprocal axes of the conventional cell. Valleys with a barrier of under 15 meV between them count as one.", "BoltzTraP2 interpolated the bands from 831 k-points that symmetry leaves distinct, and misses further points in and around the overlap by about 41 meV.", "If the real crystal has a gap, even HSE06 may leave it too narrow or closed, since the structure was relaxed without one, which can move the bonds that set it.", "The undoped crystal's own electrons and holes change the coefficient by 10 μV/K or more up to 10²¹ per cm³ at 300 K, up to 10²¹ at 600 K and up to 10²¹ at 900 K, and the second set's often at heavier doping and lower temperature too. Those values, of which some even have their sign reversed, hang on the overlap, and on giving electrons and holes the same relaxation time.", "The undoped values hang on the overlap, and the coefficient above all on the assumption that electrons and holes have the same relaxation time. At 600 and 900 K the two sets disagree even in its sign, so the bands alone don't settle it.", "The highest power factor is sought among the dopings of 10¹⁷ to 10²¹ per cm³ that give the coefficient the carriers' own sign, and leave the Fermi level within 0.5 eV of the overlap. At 300 K it is still rising at one of those limits. At 600 and 900 K there is no such doping. At 300 K its coefficient is under 100 μV/K in size, so the carriers' own conduction of heat would leave a poor thermoelectric."]}, "run_times": {"this_property": ["r²SCAN+SOC single point with band energies, 5 runs (3 atoms, 864 k-points): from 21 s (bands at 11 k-points) to 34 s (bands at 30 k-points) on 4 vCPUs (Intel Xeon), summing to 2.4 min.", "r²SCAN+SOC single point with band energies, 6 runs (3 atoms, 864 k-points): from 7 s (bands at 143 k-points) to 19 s (bands at 133 k-points) on 16 vCPUs, summing to 73 s.", "Gaussian-process model of a hybrid's correction to the bands, 5 runs: 1 to 2 s each on 4 vCPUs (AMD EPYC), summing to 9 s.", "HSE06+SOC single point with band energies, 4 runs (3 atoms, 75 k-points, light settings): from 16 s (bands at 20 k-points) to 44 s (bands at 28 k-points) on 16 vCPUs, summing to 2.2 min.", "BoltzTraP2, band interpolation and Boltzmann transport (3 atoms, 8 bands, 831 irreducible k-points): 51 s on 4 vCPUs (AMD EPYC).", "BoltzTraP2, band interpolation and search for valleys (3 atoms, 8 bands, 831 irreducible k-points): 43 s on 4 vCPUs (AMD EPYC).", "Together these used 71 vCPU-minutes."]}}